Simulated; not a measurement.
{"formula": "Cs2MgI2Br2", "space_group": "I4/mmm", "property": "band gap", "method": {"name": "HSE06, without phonons or spin–orbit coupling, but for the values that name the coupling", "program": "dft", "known_error": "In our tests on 150 semiconductors to which it gave 1 to 4 eV, HSE06 missed the measured gap by 0.3 eV on average, and was up to about 1 eV too narrow in ionic ones."}, "notes": ["The change that spin–orbit coupling makes to the gap is from HSE06 made self-consistent with it.", "In our tests on 16 gaps under 4 eV, HSE06 with the coupling was 0.2 eV narrower than measured on average, and it can be 1 eV narrower in an ionic crystal.", "Coordinates of k are in the reciprocal axes of the conventional cell."], "structure": {"cell": {"a": 5.797, "c": 17.522}, "sites": [["Cs", "4e", 0, 0, 0.3534], ["Mg", "2a", 0, 0, 0], ["I", "4c", 0, 0.5, 0], ["Br", "4e", 0, 0, 0.1515]], "relaxed_in": "r²SCAN+rVV10", "starting_structure": "a calculated one from the Alexandria database"}, "values": {"band_gap_eV": 3.97, "gap_type": "indirect", "valence_top_at": "zone-boundary point k = (0.5, 0.5, 0.5)", "conduction_bottom_at": "Γ", "least_direct_gap_eV": 4.42, "least_direct_gap_at": "Γ", "band_gap_with_spin_orbit_eV": 3.82, "least_direct_gap_with_spin_orbit_eV": 4.09}, "ground_state": {"method": "r²SCAN+rVV10", "program": "dft", "energy_above_hull_meV_per_atom": 84, "band_gap_eV": 3.62, "band_gap_with_spin_orbit_eV": 3.48, "magnetic_order": "none"}, "run_times": {"this_property": ["HSE06 single point with band energies, 2 runs (7 atoms): 14 s (32 k-points, bands at 2 k-points) and 14 s (16 k-points, bands at 1 k-point) on 16 vCPUs (Intel Xeon).", "HSE06+SOC single point with band energies (7 atoms, 16 k-points, bands at 1 k-point): 44 s on 16 vCPUs (Intel Xeon).", "Together these used 19 vCPU-minutes."]}}